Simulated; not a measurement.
{"formula": "Ba6CuAg3", "space_group": "P2_1/m", "property": "magnetic ground state among collinear orders", "method": {"name": "r²SCAN", "program": "dft", "known_error": "On metals with no moment on V to Ni or in an f shell in our tests, it told rightly whether a magnet has a net moment or is an antiferromagnet in 4 of 7, gave moments to 7 of 18 that have no magnetic order, and made weak magnets' moments several times too large. Its competing phases and elements may have used any of our builds. Put on one zero, their energies agreed within 0.13 meV per atom in nine of ten, but about one magnetic run in fifty ended in another state."}, "notes": ["The moments are spins alone, and a site's is that within a sphere whose radius is about 0.4 of its atom's shortest bond.", "A label such as Ba3 counts that element's sites, in the structure's order.", "r²SCAN can give a metal moments that are too large, or that the real one lacks, and can choose the wrong order."], "caution": "Some of these results are doubtful; see the notes after them.", "structure": {"cell": {"a": 12.781, "b": 4.658, "c": 15.551, "beta": 113.12}, "sites": [["Ba", "2e", 0.0189, 0.25, 0.391], ["Ba", "2e", 0.0581, 0.25, 0.9011], ["Ba", "2e", 0.4023, 0.25, 0.5921], ["Ba", "2e", 0.6544, 0.25, 0.9012], ["Ba", "2e", 0.665, 0.25, 0.1979], ["Ba", "2e", 0.7379, 0.25, 0.6759], ["Cu", "2e", 0.4097, 0.25, 0.2626], ["Ag", "2e", 0.1755, 0.25, 0.1522], ["Ag", "2e", 0.4317, 0.25, 0.9764], ["Ag", "2e", 0.804, 0.25, 0.4654]], "relaxed_in": "r²SCAN", "starting_structure": "a calculated one from the Alexandria database"}, "values": {"magnetic_order": "ferromagnetic", "kind_of_order_is_decided_in_this_method": false, "net_moment_μB_per_formula_unit": 0.58, "magnetisation_T": 0.016, "site_moments_μB": {"Ba3": 0.04, "Ba6": 0.05}, "spin_polarisation_at_fermi_level_percent": -11, "list_of_orders": [{"order": "parallel spins", "energy_meV_per_magnetic_atom": 0}, {"order": "no moments", "energy_meV_per_magnetic_atom": 40}]}, "ground_state": {"method": "r²SCAN", "program": "dft", "energy_above_hull_meV_per_atom": 56}, "notes_on_the_results": {"notes": ["By their coarse meshes of k-points, the list's energies can be several meV off.", "The polarisation is averaged over about 0.1 eV, and is negative since it favours the minority spin.", "The magnetic order is undecided, since a rougher run with opposed spins, which are slight within the atomic spheres, ended near or below parallel spins and wasn't followed up. The values are for the lowest of the other states.", "No state is clearly lower than this one, of those found from seven collinear starts. The list's distances and energies, per magnetic atom, are from rougher runs with fewer k-points, on the structure relaxed from parallel spins. With the two compared states relaxed and with the full k-points, the best other state lies 38 meV per magnetic atom higher. Most of the moment lies outside the spheres of the atoms that count as magnetic, so these energies aren't couplings between those atoms' spins. One rougher run, whose opposed spins are slight within the atomic spheres, ended 1.9 meV per magnetic atom below parallel spins, and isn't counted among the other states. So parallel spins may lead by less or not at all. The atoms that count as magnetic here are 1/3 of the Ba."]}}